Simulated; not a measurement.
{"formula": "Y2Cu3Zn", "space_group": "Cm", "property": "Bader charges", "method": {"name": "r²SCAN, with Bader's analysis of the density", "program": "our DFT code", "known_error": "In our tests on over 100 crystals, our DFT code's and VASP's mean charges of an element differed by 0.01 e in the median, and by about 0.3 e at most, in perchlorates, where our DFT code's match a calculation with all the electrons."}, "notes": ["Sites are numbered by element in the order of the structure's list, and are given only where an element's atoms differ by 0.05 e or more.", "A Bader charge is not an oxidation state: in a salt it's usually smaller, and in an alloy it also counts how the atoms share the space.", "Our own script averages the atoms' charges, and gives any maximum of the density on a bond between two like atoms of a non-metal or metalloid to those atoms.", "Electrons between the atoms, as in an electride, count as an atom's unless the density has a maximum there."], "values": {"mean_charges_e": {"Y": 1.62, "Cu": -0.86, "Zn": -0.66}, "charges_of_unlike_sites_e": {"Cu1": -0.82, "Cu2": -0.89, "Cu3": -0.86}, "mean_basin_volumes_Å3": {"Y": 16.0, "Cu": 19.1, "Zn": 19.1}}, "structure": {"cell": {"a": 9.697, "b": 4.311, "c": 6.885, "beta": 131.18}, "sites": [["Y", "2a", 0, 0, 0], ["Y", "2a", 0.0959, 0, 0.5932], ["Cu", "2a", 0.3786, 0, 0.1857], ["Cu", "2a", 0.3875, 0, 0.5813], ["Cu", "2a", 0.7078, 0, 0.0087], ["Zn", "2a", 0.7166, 0, 0.4031]], "relaxed_in": "r²SCAN", "starting_structure": "a calculated one from the Alexandria database"}, "ground_state": {"method": "r²SCAN", "program": "our DFT code", "energy_above_hull_meV_per_atom": 6, "magnetic_order": "none"}, "run_times": {"this_property": ["Our DFT code, r²SCAN single point with Bader charges (6 atoms, 864 k-points): 69 s on 4 vCPUs (AMD EPYC)."]}}